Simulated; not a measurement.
{"formula": "BaSrZn", "space_group": "P4/nmm", "property": "one free layer's structure and bands, and the energy to peel it off the crystal", "method": {"name": "r²SCAN+rVV10", "program": "dft", "known_error": "In our tests its exfoliation energies lay within the wide scatter of measurements for three crystals and 35% under the one measurement for a fourth, and of gapless layers only graphene has been compared, whose work function it put 0.3 eV too low."}, "notes": ["The layer is polar, so its work functions are for its lower face and then its upper one, by the heights in its structure.", "The layer's values leave out spin–orbit coupling.", "The layer was relaxed with about 14 Å of vacuum between its images, keeping its symmetry, and wasn't tested for distortions or unstable vibrations. Its cell is converged to about 0.3% by its stress, with any steps made between relaxations in fixed cells.", "The space group and the ground state are the bulk crystal's, as are the sizes of the errors in the later notes, though their warnings about the method hold for the layer too."], "caution": "Some of these results are doubtful; see the notes after them.", "values": {"exfoliation_energy_meV_per_Å2": 46.1, "exfoliation_energy_meV_per_atom": 248, "layer_band_gap_eV": 0.0, "layer_states_at_fermi_level_per_eV_per_atom": 0.71, "layer_work_function_eV": [2.93, 3.1], "layer_step_in_vacuum_level_eV": 0.17, "layer_magnetic_order": "none", "layer_thickness_between_outermost_nuclei_Å": 3.75, "layer_strain_when_freed_percent": -1.4, "layer_spacing_in_the_crystal_Å": 7.33, "shortest_contact_between_layers_Å": 4.39}, "structure": {"free_layer": {"layer_group_in_its_standard_setting": "p4mm", "cell": {"a": 3.958, "b": 3.958, "gamma": 90.0}, "columns": ["element", "x", "y", "height_Å"], "atoms": [["Ba", 0.0, 0.0, -1.877], ["Sr", 0.0, 0.0, 1.877], ["Zn", 0.5, 0.5, 0.083]], "relaxed_in": "r²SCAN+rVV10"}, "bulk_crystal": {"origin_choice": 2, "cell": {"a": 4.014, "c": 14.653}, "sites": [["Ba", "2c", 0.25, 0.25, 0.1289], ["Sr", "2c", 0.25, 0.25, 0.3859], ["Zn", "2c", 0.25, 0.25, 0.7359]], "relaxed_in": "r²SCAN+rVV10", "starting_structure": "a calculated one from the Open Quantum Materials Database"}}, "ground_state": {"method": "r²SCAN+rVV10", "program": "dft", "energy_above_hull_meV_per_atom": 6, "magnetic_order": "none"}, "notes_on_the_results": {"notes": ["Those differ slightly, which adds to the error of any difference between the runs, and can by itself fail a check.", "The shortest contact between the crystal's layers is Sr–Sr, which may be partly a chemical bond, unlike those in the van der Waals crystals of our tests.", "The remaining notes are on the crystal's structure and ground state.", "No moments are counted, by the atomic spheres and the net moment, but the run that gives the ground state's energy is spin-polarised, which the real crystal may not be. Its spin density's absolute value adds up to 0.05 μB per atom. Other results here may be for a state without spin."]}, "run_times": {"this_property": ["r²SCAN+rVV10 single point, 3 runs (6 atoms, 980 k-points): 10 to 22 s each on 16 vCPUs (AMD EPYC), summing to 50 s.", "r²SCAN+rVV10 single point, 4 runs (3 atoms, 196 k-points, cell with vacuum): from 16 s to 86 s (spin-polarised) on 4 vCPUs (AMD EPYC), summing to 3.2 min.", "r²SCAN+rVV10 relaxation in a fixed cell, 6 runs (3 atoms, 196 k-points, spin-polarised, cell with vacuum): from 48 s to 72 s (both of those: 3 steps) on 16 vCPUs (AMD EPYC), summing to 6.0 min.", "r²SCAN+rVV10 single point with band energies (3 atoms, 196 k-points, bands at 111 k-points, cell with vacuum): 26 s on 4 vCPUs (AMD EPYC).", "Together these used 2.1 vCPU-hours."]}}